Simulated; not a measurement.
{"formula": "UNi5", "space_group": "F-43m", "property": "magnetic ordering temperature, exchange couplings and magnons", "method": {"name": "r²SCAN linear response, with a classical Monte Carlo", "program": "The DFT code and UppASD 6.0.2"}, "notes": ["The spins are turned slightly, with all the electrons free to relax, and the energy is mapped on E = −Σ J e·e over pairs of unit vectors, so a positive J favours parallel spins.", "The response is on a k-mesh of 1,331 points, with 72 empty bands and a smearing of 0.1 eV.", "The Curie–Weiss temperature is much rougher than an ordering temperature, and can have the wrong sign where couplings compete.", "An element's sites are numbered as they come in the structure.", "The remaining notes are on the crystal's structure and ground state.", "A real form can lie above another if it is made at high pressure or temperature. DFT can also misrank two forms, as r²SCAN puts rutile above anatase, and hcp Co above bcc.", "A partly filled 5f shell has several states in r²SCAN, and a calculation can end in one that is up to 0.1 eV per atom above the lowest, with another gap and another ranking of the magnetic orders. In our tests, r²SCAN's volumes for metals with moments on uranium ran from 4% too small to 7% too large.", "DFT can miss strong correlation in the 5f bands of uranium, so the real states at the Fermi level may be quite different.", "r²SCAN can give a metal moments that are too large, or that the real one lacks, and can choose the wrong order."], "caution": "Some of these results are doubtful; see the notes after them.", "structure": {"cell": {"a": 6.705}, "sites": [["U", "4a", 0, 0, 0], ["Ni", "4c", 0.25, 0.25, 0.25], ["Ni", "16e", 0.6241, 0.6241, 0.6241]], "relaxed_in": "r²SCAN", "starting_structure": "a calculated one from the Materials Project"}, "values": {"curie_temperature_K": null}, "ground_state": {"method": "r²SCAN", "program": "dft", "energy_above_hull_meV_per_atom": 6, "magnetic_order": "ferrimagnetic"}, "notes_on_the_results": {"notes": ["Because of the f moments of U, none of the figures below is given as a value.", "In this calculation it is a metal. Its spins are U 0.73 μB, within atomic spheres. The moments on Ni1 (0.20 μB) and Ni2 (0.26 μB) count as induced, and not as spins. Spin–orbit coupling is left out, and the functional describes the f moments of U badly, so what follows may be far from the truth.", "The chief couplings in meV, each with the first atom's number of such neighbours: U–U +3.48 (12 at 4.74 Å), +1.54 (6 at 6.70 Å), +0.19 (24 at 8.21 Å).", "All of one atom's couplings add up to: U +56.1 meV. The model fades them out between 7 and 14 Å, and each sum is of the faded ones, though the chief couplings are given whole.", "In the model this order is stable against every small turn, so no spiral, canting or other order lies lower.", "In a classical Monte Carlo (UppASD) it orders at 184 K, against 217 K in mean field. Moments this small change their size as they turn, which the model leaves out, so the temperatures may be wrong by a factor of two or more. The Curie–Weiss temperature is +217 K.", "Magnons, by UppASD's linear spin-wave theory without anisotropy: their band is 179 meV wide, and the stiffness D of ħω = Dq² is 5080 meV Å². That is an exchange stiffness A of 3.1 pJ/m. The stiffness is for the crystal's own net moment, which is 0.16 times the sum of the model's spins. With the two so far apart, neither stiffness is given as a value. The higher magnons would be broadened by the electrons' spin flips.", "The remaining notes are on the crystal's structure and ground state.", "The crystal lies 6 meV per atom above another structure of this formula, one built by analogy with a form of NpNi₅, in space group P6/mmm.", "The ground state's moments on uranium are the spins alone, without the orbital moments that spin–orbit coupling brings. The real moments on uranium, and their order, may be quite different, and in many such metals they vanish.", "Spin–orbit coupling takes the ground state's largest spin moment from 0.75 to 0.46 μB."]}, "run_times": {"this_property": ["r²SCAN single point (6 atoms, 6×6×6 k-mesh, spin-polarised, light settings): 14 s on 4 vCPUs (AMD EPYC).", "r²SCAN single point with exchange couplings (6 atoms, 11×11×11 k-mesh, spin-polarised): 3.3 min on 16 vCPUs (AMD EPYC).", "UppASD, classical Heisenberg Monte Carlo temperature scan with the model's ground state and spin waves (1 spin and 70 couplings per cell, supercells of some thousands of spins): 18 s on 16 vCPUs (Intel Xeon).", "Together these used 59 vCPU-minutes."]}}